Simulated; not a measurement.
{"formula": "Mg2Al2Se5", "space_group": "P-3m1", "property": "Seebeck coefficient against doping and temperature", "of": {"carriers": "holes"}, "method": {"name": "Boltzmann equation at a constant relaxation time, on HSE06's bands with spin–orbit coupling, as our own script fitted them to its levels and r²SCAN's", "program": "The DFT code and BoltzTraP2 26.3.1", "known_error": "In our only tests with gaps over 1 eV in r²SCAN, on three oxides and TiCoSb, whose gaps reach 2.2 eV, it fell short of all 14 measured coefficients, typically by a third. Our checks add no k-points between the lines that a note describes, so a value can occasionally be off by several times what they show, above all where many bands cross near an edge, as in a supercell."}, "notes": ["Each mass is that of one parabolic band with as many holes and the same conductivity or Seebeck coefficient.", "While one sign of carrier conducts, the coefficient depends on how the relaxation time changes with energy, and not on its length. The second set of values has scattering in proportion to the density of states, which in doped crystals missed measurements by more, nearly always falling short, and sometimes had the wrong sign.", "Doping only moves the Fermi level in the static crystal's bands, which is crude at 10²¹ per cm³. Phonon drag and polarons are left out, and whether the crystal can be so doped or so heated isn't calculated.", "The remaining notes are on the crystal's structure and ground state.", "The gap in r²SCAN+rVV10 is typically 20 to 30% too narrow, by our tests."], "caution": "Some of these results are doubtful; see the notes after them.", "values": {"net_doping_per_cm3": [1e+18, 1e+19, 1e+20, 1e+21], "seebeck_coefficient_microvolt_per_K": {"300 K": [460, 263, 91, 61], "600 K": [569, 373, 198, 103], "900 K": [658, 461, 276, 136]}, "seebeck_coefficient_with_scattering_by_density_of_states_microvolt_per_K": {"300 K": [430, 231, 40, 36], "600 K": [504, 306, 120, 62], "900 K": [569, 372, 185, 81]}, "seebeck_coefficient_by_axis_microvolt_per_K": {"a": {"300 K": [460, 263, 91, 60], "600 K": [569, 373, 198, 102], "900 K": [658, 461, 276, 136]}, "c": {"300 K": [null, null, null, null], "600 K": [null, null, null, null], "900 K": [null, null, null, null]}}, "conductivity_over_relaxation_time_1e18_per_ohm_m_s": {"300 K": [0.032, 0.31, 2.2, 16], "600 K": [0.022, 0.21, 1.9, 16], "900 K": [0.018, 0.18, 1.7, 16]}, "conductivity_over_relaxation_time_by_axis_1e18_per_ohm_m_s": {"a": {"300 K": [0.048, 0.46, 3.3, 24], "600 K": [0.033, 0.32, 2.8, 24], "900 K": [0.028, 0.28, 2.6, 25]}, "c": {"300 K": [null, null, null, null], "600 K": [null, null, null, null], "900 K": [null, null, null, null]}}, "undoped_seebeck_coefficient_microvolt_per_K": {"900 K": -872}, "undoped_seebeck_coefficient_with_scattering_by_density_of_states_microvolt_per_K": {"900 K": -1089}, "undoped_seebeck_coefficient_by_axis_microvolt_per_K": {"a": {"900 K": -832}, "c": {"900 K": -1227}}, "undoped_conductivity_over_relaxation_time_1e18_per_ohm_m_s": {"900 K": 1.9e-05}, "undoped_conductivity_over_relaxation_time_by_axis_1e18_per_ohm_m_s": {"a": {"900 K": 2.5e-05}, "c": {"900 K": 5.8e-06}}, "undoped_carriers_of_each_sign_per_cm3": {"900 K": 170000000000000.0}, "fermi_level_below_the_valence_band_top_eV": {"300 K": [-0.09, -0.03, 0.06, 0.27], "600 K": [-0.23, -0.11, 0.03, 0.26], "900 K": [-0.4, -0.22, -0.03, 0.24]}, "conductivity_mass_in_electron_masses": {"300 K": [0.89, 0.92, 1.3, 1.8], "600 K": [1.3, 1.3, 1.5, 1.7], "900 K": [1.5, 1.5, 1.6, 1.7]}, "seebeck_mass_in_electron_masses": {"300 K": [0.77, 0.75, 0.7, 2.1], "600 K": [0.9, 0.91, 1.0, 1.9], "900 K": [1.2, 1.2, 1.3, 1.8]}, "highest_power_factor_over_relaxation_time_1e10_W_per_m_K2_s": {"300 K": 5.8, "600 K": 17, "900 K": 30}, "doping_at_that_power_factor_per_cm3": {"300 K": 1e+21, "600 K": 1e+21, "900 K": 1e+21}, "seebeck_coefficient_at_that_power_factor_microvolt_per_K": {"300 K": 61, "600 K": 103, "900 K": 136}, "with_a_coefficient_of_at_least_100_microvolt_per_K": {"highest_power_factor_over_relaxation_time_1e10_W_per_m_K2_s": {"300 K": 2.5}, "doping_at_that_power_factor_per_cm3": {"300 K": 3e+19}, "seebeck_coefficient_at_that_power_factor_microvolt_per_K": {"300 K": 177}}, "gap_of_these_bands_eV": 2.0}, "structure": {"cell": {"a": 3.873, "c": 16.034}, "sites": [["Mg", "2d", "1/3", "2/3", 0.099], ["Al", "2d", "1/3", "2/3", 0.67], ["Se", "1a", 0, 0, 0], ["Se", "2d", "1/3", "2/3", 0.3956], ["Se", "2d", "1/3", "2/3", 0.8126]], "relaxed_in": "r²SCAN+rVV10", "starting_structure": "a calculated one from the Materials Project"}, "ground_state": {"method": "r²SCAN+rVV10", "program": "dft", "energy_above_hull_meV_per_atom": 17, "magnetic_order": "none"}, "notes_on_the_results": {"notes": ["The bands are r²SCAN's, corrected by a fit to HSE06's own levels at 35 k-points. Near the edges the fit misses a point that is left out of it by about 1 meV, on average.", "The bands have a gap of 2.00 eV, against a gap of 1.72 eV in r²SCAN with spin–orbit coupling.", "The sums count the calculated bands' states within 1.2 eV of the band edges, with BoltzTraP2's limit on the Fermi function's argument (fd._FD_XMAX) set to 60. For the second set, our script finds the mean squared velocity at each energy in bins of 0.005 meV, on up to eight randomly shifted k-meshes.", "BoltzTraP2 interpolated the bands from 984 k-points that symmetry leaves distinct, and misses further points near the edges by about 1 meV. The crystal's lattice planes lie up to 16.0 Å apart, so each k-point near a band edge was put on a line of 16 across the zone, at right angles to those planes. As a check, the sums were repeated with lines of half as many, and with a Fourier series that is smoother from one line to the next, each time with other random shifts. That changes the given tables of Seebeck coefficients and conductivities by 3% or less, with a coefficient's size taken as at least 86 μV/K and at most 500. Any that it changes by over 5%, or doesn't give, is null, as is an axis's coefficient wherever its conductivity is. So is any mass or power factor that rests on one, or itself changes by over 10%, or whose best doping isn't settled. The values along an axis are null wherever it conducts under 2% as well as the best, since the fit's errors of a few meV can exceed the bands' own dispersion along it.", "The undoped values hang on the gap, and the coefficient above all on the assumption that electrons and holes have the same relaxation time. At 900 K they hold only for a perfect crystal, since a real one's defects can outnumber so few carriers. At 300 and 600 K so few carriers cross the gap that they aren't given.", "The values without an axis are for grains of all orientations side by side. It can conduct under 5% as well along c as it does at best, so the coefficient there is of little use.", "The highest power factor is sought among the dopings of 10¹⁷ to 10²¹ per cm³ that give the coefficient the carriers' own sign, and leave the Fermi level within 0.5 eV of the gap. At 300, 600 and 900 K it is still rising at one of those limits. At 300 K its coefficient is under 100 μV/K in size, so the carriers' own conduction of heat would leave a poor thermoelectric."]}, "run_times": {"this_property": ["r²SCAN single point, 2 runs (9 atoms): 9 s (72 k-points) and 9 s (225 k-points) on 4 vCPUs (AMD EPYC).", "r²SCAN single point with band energies, 2 runs (9 atoms, 72 k-points): 9 s (bands at 3 k-points) and 12 s (bands at 55 k-points) on 4 vCPUs (AMD EPYC).", "r²SCAN+SOC single point with band energies, 10 runs (9 atoms, 72 k-points): from 12 s (bands at 27 k-points) to 36 s (bands at 119 k-points) on 16 vCPUs, summing to 4.5 min.", "r²SCAN+SOC single point with band energies (9 atoms, 72 k-points, bands at 5 k-points): 18 s on 4 vCPUs (AMD EPYC).", "Gaussian-process model of a hybrid's correction to the bands, 3 runs: 1 to 2 s each on 4 vCPUs (AMD EPYC), summing to 5 s.", "HSE06+SOC single point with band energies, 2 runs (9 atoms, 25 k-points, light settings): 1.8 min (bands at 12 k-points) and 2.7 min (bands at 18 k-points) on 16 vCPUs (AMD EPYC).", "BoltzTraP2, band interpolation and Boltzmann transport, 3 runs (9 atoms, 10 bands): from 21 s (504 irreducible k-points) to 52 s (984 irreducible k-points) on 4 vCPUs (AMD EPYC), summing to 2.0 min.", "Together these used 2.6 vCPU-hours."]}}